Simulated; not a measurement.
{"formula": "Mg2Ni3Al", "space_group": "R-3m", "property": "relaxed structure and formation energy", "method": {"name": "r²SCAN", "program": "dft", "known_error": "On alloys and other crystals with few anions or none in our tests, it missed measured formation enthalpies by 0.05 eV per atom and volumes by 1.5% on average. Its competing phases and elements may have used one too. Put on one zero, their energies agreed within 0.13 meV per atom in nine of ten, but about one magnetic run in fifty ended in another state."}, "notes": ["A learned potential took the relaxation's first steps, and DFT finished it. No distortion of lower symmetry was looked for, except any that an order of spins or orbitals brings, so the crystal may be unstable against one.", "The hull is built from a list of measured and predicted phases of these elements, in the same method. Most of those were relaxed by a learned potential and then loosely by DFT, which in a few left the potential's cell as it was.", "In our tests the cohesive energies of 22 transition metals missed by 0.4 eV per atom on average, and a compound carries its elements' errors in proportion.", "The states at the Fermi level are averaged over about 0.1 eV.", "The formation energy is relative to hcp Mg, ferromagnetic fcc Ni and fcc Al."], "values": {"formation_energy_eV_per_atom": -0.339, "energy_above_hull_meV_per_atom": 6, "cohesive_energy_eV_per_atom": 3.83, "band_gap_eV": 0.0, "states_at_fermi_level_per_eV_per_atom": 0.35, "unenhanced_sommerfeld_coefficient_mJ_per_K2_per_mol_of_atoms": 0.82, "density_g_per_cm3": 5.14, "volume_Å3_per_atom": 13.56, "magnetic_order": "none", "dimensions_of_bonding": 3, "is_polar": false, "nearest_neighbours_Å": {"Ni–Al": 2.38, "Mg–Ni": 2.79}, "neighbours": {"Mg": "9 Ni (3 at 2.79 and 6 at 2.86 Å), 4 Mg (1 at 2.80 and 3 at 3.04 Å) and 3 Al at 2.92 Å", "Ni": "2 Al at 2.38 Å, 4 Ni at 2.49 Å and 6 Mg (2 at 2.79 and 4 at 2.86 Å) [icosahedron]", "Al": "6 Ni at 2.38 Å and 6 Mg at 2.92 Å [icosahedron]"}, "lowest_mixture_of_other_formulas": [{"formula": "MgNi2", "space_group": "P6_3/mmc", "share_of_atoms": 0.333, "formation_energy_eV_per_atom": -0.167, "structure_is_from": "the Materials Project"}, {"formula": "Mg3Ni2Al", "space_group": "Fd-3m", "share_of_atoms": 0.333, "formation_energy_eV_per_atom": -0.319, "structure_is_by_analogy": true}, {"formula": "MgNi3Al2", "space_group": "P4/mmm", "share_of_atoms": 0.333, "formation_energy_eV_per_atom": -0.507, "structure_is_from": "Alexandria"}], "energy_above_that_mixture_meV_per_atom": -8}, "structure": {"cell": {"a": 4.979, "c": 11.367}, "sites": [["Mg", "6c", 0, 0, 0.3768], ["Ni", "9d", 0.5, 0, 0.5], ["Al", "3a", 0, 0, 0]], "relaxed_in": "r²SCAN", "before_relaxation": {"source": "a calculated one from the Alexandria database", "space_group": "R-3m", "cell": {"a": 5.034, "c": 11.442}, "sites": [["Mg", "6c", 0, 0, 0.3765], ["Ni", "9d", 0.5, 0, 0.5], ["Al", "3a", 0, 0, 0]]}}, "notes_on_the_results": {"notes": ["The crystal lies 6 meV per atom above another structure of this formula, one from OQMD in space group P6_3/mmc. That structure has a formation energy of −0.345 eV per atom and 13.5 Å³ per atom, and is listed with 12 atoms in its primitive cell. On its own mesh of k-points, that structure's gap is zero in r²SCAN.", "No lower state came from starting with parallel spins."]}, "run_times": {"relaxation_and_ground_state": ["The learned potential PET-OMat, first guess at the structure, which DFT may not use (6 atoms): 7 s on 4 vCPUs (Intel Xeon).", "r²SCAN single point, 5 runs (6 atoms): from 8 s (432 k-points, spin-polarised, light settings) to 12 s (11×11×11 k-mesh) on 4 vCPUs (AMD EPYC), summing to 50 s.", "r²SCAN relaxation (6 atoms, 8×8×8 k-mesh, 5 steps): 16 s on 4 vCPUs (AMD EPYC).", "r²SCAN single point with band energies (6 atoms, 8×8×8 k-mesh, bands at 278 k-points): 22 s on 4 vCPUs (AMD EPYC).", "Together these used 6.3 vCPU-minutes."]}}